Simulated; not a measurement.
{"formula": "Y3Co4Ge4", "space_group": "Immm", "property": "plasma frequency and Fermi velocity", "method": {"name": "r²SCAN", "program": "The DFT code and BoltzTraP2 26.3.1", "known_error": "In our tests on 28 metals, its plasma frequencies missed the measured ones by 13% in the median and were mostly too high, most of all in the magnets Fe and FeSn, at 1.7 and 2.6 times the measured."}, "notes": ["BoltzTraP2 interpolated the bands from 507 irreducible k-points. The sums over the Fermi surface are at 300 K, without spin–orbit coupling. The plasma frequency is Drude's, unscreened. All electrons are taken to have one mean free path λ, which isn't calculated. Correlations that make electrons heavier are left out.", "These are the figures of the magnetic order that is given, and can change much with that order.", "The remaining notes are on the crystal's structure and ground state.", "r²SCAN puts the magnetic metals Cr, Fe and Co too low in energy beside many of their compounds, so one that has been made can seem unstable, most of all where that element is among its competing phases.", "r²SCAN can give a metal moments that are too large, or that the real one lacks, and can choose the wrong order."], "caution": "The crystal's structure or ground state is in some doubt; see the notes after the results.", "structure": {"cell": {"a": 3.868, "b": 4.062, "c": 24.061}, "sites": [["Y", "2a", 0, 0, 0], ["Y", "4j", 0.5, 0, 0.3512], ["Co", "4i", 0, 0, 0.2507], ["Co", "4j", 0.5, 0, 0.0991], ["Ge", "4i", 0, 0, 0.4476], ["Ge", "4j", 0.5, 0, 0.1975]], "relaxed_in": "r²SCAN", "starting_structure": "a calculated one from the Alexandria database"}, "values": {"plasma_frequency_eV": 2.8, "rms_fermi_velocity_1e5_m_per_s": 2.88, "resistivity_times_mean_free_path_1e-16_ohm_m2": 19.8, "lowest_plasma_frequency_eV": 2.11, "highest_plasma_frequency_eV": 3.09, "resistivity_times_mean_free_path_along_best_axis_1e-16_ohm_m2": 15.9, "resistivity_times_mean_free_path_along_worst_axis_1e-16_ohm_m2": 35.6, "spin_polarisation_of_current_percent": 20}, "ground_state": {"method": "r²SCAN", "program": "dft", "energy_above_hull_meV_per_atom": 65, "magnetic_order": "ferromagnetic", "kind_of_order_is_decided_in_this_method": false}, "notes_on_the_results": {"notes": ["The plasma frequency is 3.09 eV along a, 3.09 along b and 2.11 along c, with a root mean square of 2.80.", "The resistivity times λ is 15.9 × 10⁻¹⁶ Ω m² along b, 16.6 along a and 35.6 along c, with a harmonic mean of 19.8.", "The mean plasma frequency is 2.17 eV for the majority spin and 1.78 eV for the minority spin, which add in squares. In these sums the two spins have 0.27 and 0.36 states per eV and atom, with root-mean-square velocities of 3.41 and 2.41 × 10⁵ m/s. With one relaxation time, the current's spin polarisation is 20%, in favour of the majority spin.", "The remaining notes are on the crystal's structure and ground state.", "The magnetic order is undecided, since the lowest states are too close to rank with confidence."]}, "run_times": {"this_property": ["r²SCAN single point with band energies, 5 runs (11 atoms, 648 k-points, spin-polarised): from 42 s (bands at 86 k-points) to 68 s (bands at 507 k-points) on 16 vCPUs (AMD EPYC), summing to 4.7 min.", "BoltzTraP2, band interpolation and Boltzmann transport, 3 runs (11 atoms, 20 bands): from 4 s (86 irreducible k-points) to 6 s (206 irreducible k-points) on 4 vCPUs (AMD EPYC), summing to 14 s.", "Together these used 76 vCPU-minutes."]}}